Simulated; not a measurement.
{"formula": "GdTaO4", "space_group": "P2/c", "property": "magnetocrystalline anisotropy and orbital moments", "method": {"name": "r²SCAN with spin–orbit coupling, in the projected form, by second variation, and then self-consistently", "program": "dft", "known_error": "On insulators of Gd and Eu in our tests, the results that passed our checks missed the measured anisotropy by up to 0.4 meV for each such atom. r²SCAN has no unique form for spins that can tilt. On 60 random magnets with small cells, in the DFT code but with older PAW data and coarser k-meshes, the spin–orbit part in its multicollinear form, which we trust less, differed from the projected form's by a median of 21%, and had the other sign for 6."}, "notes": ["These values belong to the calculated collinear order, which may well not be the real one, and another order would have others.", "A half-filled f shell has next to no orbital moment, so its own anisotropy is small. In our tests on gadolinium and on compounds of it and of europium, the results that passed our checks missed the measured anisotropy by up to 0.4 meV for each such atom in insulators, in r²SCAN, and by up to 1.8 in metals, in PBEsol.", "The anisotropy is for 0 K, and includes the dipolar energy. We haven't tested the orbital moments against measurements.", "The remaining notes are on the crystal's structure and ground state.", "In a wide-gap oxide of Ti, V, Nb, Ta, Mo or W, the gap in r²SCAN is typically 0 to 15% below the measured edge of absorption, by our tests.", "r²SCAN can choose the wrong magnetic order, or give one to a crystal that really has none."], "structure": {"cell": {"a": 5.167, "b": 5.514, "c": 5.356, "beta": 96.68}, "sites": [["Gd", "2e", 0, 0.2342, 0.25], ["Ta", "2f", 0.5, 0.6914, 0.25], ["O", "4g", 0.2534, 0.0876, 0.604], ["O", "4g", 0.2713, 0.437, 0.9921]], "relaxed_in": "r²SCAN", "starting_structure": "a calculated one from the Materials Project"}, "values": {"anisotropy_constant_MJ_per_m3": 0.032, "anisotropy_energy_meV_per_magnetic_atom": 0.015, "easy_axis": "b", "hard_axis": "[0.04 0 1]", "direction_is_clear_of_the_known_error": false, "orbital_moments_μB": {"spins along b": {"Gd": 0.015}, "spins along [1 0 0.07]": {"Gd": 0.014}}}, "ground_state": {"method": "r²SCAN", "program": "dft", "energy_above_hull_meV_per_atom": 0, "magnetic_order": "antiferromagnetic"}, "notes_on_the_results": {"notes": ["In the calculated order, spins are opposed in all of the Gd–Gd pairs at 3.72 Å and in all at 3.97 Å. The real crystal's pattern can be another.", "Spin–orbit coupling is added to the collinear state by second variation, and then self-consistently. In r²SCAN the spin moments within atomic spheres are Gd ±6.87 μB. Without spin–orbit coupling, and on a rough k-mesh, the gap is about 4.6 eV. With the coupling, the narrowest in the self-consistent runs is 4.46 eV.", "The easiest direction comes out as b. Spins along [1 0 0.07] cost 0.0153 meV per magnetic atom more, and along [0.04 0 1], the hardest, 0.0659. The barrier between the first two is K = 0.0323 MJ/m³, to within about 0.0028 from the k-points and their smearing. K is less than semilocal functionals can miss by for half-filled f shells, so which direction is easier isn't settled.", "In meV per magnetic atom, the energy along [1 0 0.07] less that along b is made of +0.134 from spin–orbit coupling in second variation, −0.001 from making it self-consistent and −0.117 from the dipolar fields between the atoms (without a sample's shape). Half the change in each element's spin–orbit energy is Gd +0.121, Ta +0.010, O +0.001. That splits what two elements cause together equally between them, and would add up to the first part if second order were exact.", "Orbital moments are means over a site's atoms, projected on orthogonalised (Löwdin) atomic orbitals, in second variation, and positive where parallel to the atom's spin.", "The dipolar part is summed over the spin density of the run without spin–orbit coupling. It leaves out each atom's field on itself, taking an atom to be all the points that lie nearest to it.", "In its projected form, r²SCAN sees the spin density only along the direction that is being tested, so a tilt of the spins away from that direction has no exchange field.", "The finest k-mesh has 480 points, with a smearing of 0.05 eV. The directions are compared by their free energies at that smearing. The PAW data and the cutoff, of 594 eV, are the defaults of the DFT code."]}, "run_times": {"this_property": ["r²SCAN single point (12 atoms, 60 k-points, spin-polarised): 10 s on 16 vCPUs (Intel Xeon).", "NumPy and SciPy, dipolar sum over the spin density: 3 s on 16 vCPUs (Intel Xeon).", "r²SCAN single point with force-theorem magnetic anisotropy, continued from the converged state (12 atoms, 60 k-points, 480-point k-mesh for the non-self-consistent bands, spin-polarised): 81 s on 16 vCPUs (Intel Xeon).", "r²SCAN+SOC single point, 4 runs (12 atoms, 480 k-points, non-collinear): 2.0 to 2.6 min each on 16 vCPUs (Intel Xeon), summing to 9.6 min.", "Together these used 3.0 vCPU-hours."]}}